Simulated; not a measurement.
{"formula": "HfS2", "space_group": "P-3m1", "property": "relaxed structure and formation energy", "method": {"name": "r²SCAN+rVV10", "program": "dft", "known_error": "On layered crystals in our tests, it missed measured formation enthalpies by 0.08 eV per atom and volumes by 1.9% on average. Its competing phases and elements may have used one too. Put on one zero, their energies agreed within 0.13 meV per atom in nine of ten, but about one magnetic run in fifty ended in another state."}, "notes": ["A learned potential took the relaxation's first steps, and DFT finished it. No distortion of lower symmetry was looked for, except any that an order of spins or orbitals brings, so the crystal may be unstable against one.", "The values with spin–orbit coupling rest on a further run, with no atom moved. All the others leave it out.", "The hull is built from a list of measured and predicted phases of these elements, in the same method. Most of those were relaxed by a learned potential and then loosely by DFT, which in a few left the potential's cell as it was.", "In our tests the cohesive energies of 22 transition metals missed by 0.4 eV per atom on average, and a compound carries its elements' errors in proportion.", "The formation energy is relative to hcp Hf and orthorhombic S₈.", "The relaxed crystal is itself among the listed phases, one from the Materials Project.", "The gap in r²SCAN+rVV10 is typically 20 to 30% too narrow, by our tests."], "values": {"formation_energy_eV_per_atom": -1.806, "energy_above_hull_meV_per_atom": 0, "cohesive_energy_eV_per_atom": 6.09, "band_gap_eV": 1.33, "gap_is_direct": false, "least_direct_gap_eV": 2.18, "density_g_per_cm3": 6.0, "volume_Å3_per_atom": 22.37, "magnetic_order": "none", "formation_energy_with_spin_orbit_eV_per_atom": -1.803, "band_gap_with_spin_orbit_eV": 1.32, "least_direct_gap_with_spin_orbit_eV": 2.18, "dimensions_of_bonding": 2, "is_polar": false, "nearest_neighbours_Å": {"Hf–S": 2.54}, "neighbours": {"Hf": "6 S at 2.54 Å [HfS₆ octahedron]", "S": "3 Hf at 2.54 Å"}, "shortest_distances_of_other_pairs_Å": {"Hf–Hf": 3.63}, "lowest_mixture_of_other_formulas": [{"formula": "Hf13S24", "space_group": "P-1", "share_of_atoms": 0.822, "formation_energy_eV_per_atom": -1.789, "structure_is_by_analogy": true}, {"formula": "HfS3", "space_group": "P2_1/m", "share_of_atoms": 0.178, "formation_energy_eV_per_atom": -1.393, "structure_is_from": "the Materials Project"}], "energy_above_that_mixture_meV_per_atom": -87}, "measured": ["Measured: band gap 2.0 eV (indirect).", "Measured: band gap 2.0 eV (1T layered).", "Measured: band gap 2.02 eV (300 K, transmittance and thermoreflectance).", "Measured: density 6.03 g/cm³ (hexagonal, theoretical density)."], "structure": {"cell": {"a": 3.63, "c": 5.88}, "sites": [["Hf", "1a", 0, 0, 0], ["S", "2d", "1/3", "2/3", 0.2445]], "relaxed_in": "r²SCAN+rVV10", "before_relaxation": {"source": "a calculated one from the Materials Project", "space_group": "P-3m1", "cell": {"a": 3.64, "c": 6.056}, "sites": [["Hf", "1a", 0, 0, 0], ["S", "2d", "1/3", "2/3", 0.236]]}}, "notes_on_the_results": {"notes": ["Through its 6 S, Hf shares edges with 6 Hf.", "The strongest bonds, judged by their lengths, form layers, and the shortest contact between those is S–S at 3.66 Å.", "Only estimates put some other structures of this formula higher, so one may still be lower. They rest on stored DFT results in the DFT code's r²SCAN, shifted by a fit to the scale of the DFT code's r²SCAN+rVV10. Only the shift depends on structures that a learned potential relaxed. The nearest is in space group C2/m, and is estimated to lie about 25 meV per atom higher.", "No moments survive from a start with parallel spins.", "The band gap is indirect, from a point near k = (0.07, 0.02, 0) to L. The least direct gap lies at a point near k = (0, 0.29, 0.26). Here k is in the reciprocal axes of the conventional cell."]}, "run_times": {"relaxation_and_ground_state": ["r²SCAN+rVV10 single point, 2 runs (3 atoms): 5 s (144 k-points) and 11 s (196 k-points, spin-polarised) on 4 vCPUs.", "r²SCAN+rVV10 relaxation, 2 runs (3 atoms): 4 s (196 k-points, 6 steps) and 17 s (700 k-points, 5 steps) on 4 vCPUs.", "r²SCAN+rVV10 single point with band energies, 3 runs (3 atoms, 196 k-points): from 5 s (bands at 70 k-points) to 6 s (bands at 119 k-points) on 4 vCPUs (AMD EPYC), summing to 16 s.", "r²SCAN+rVV10+SOC single point with band energies (3 atoms, 144 k-points, bands at 11 k-points): 6 s on 4 vCPUs (AMD EPYC).", "Together these used 3.9 vCPU-minutes."]}}